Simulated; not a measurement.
{"film": "amorphous In–Ga–Zn oxide (In:Ga:Zn = 1:3:2)", "defect": "an oxygen vacancy", "method": "Plane-wave PAW DFT in VASP 6.6.1, with the potentials In_d, Ga_d_GW, Zn, O and H, at 450 eV, in a periodic amorphous cell of about 72 metal atoms, made self-consistent at the one k-point (¼, ¼, ¼). Each run begins with a rough one in PBEsol, which in a charged cell gives a BRMIX warning, as it starts from neutral atoms. Every run is a single point at a structure that r²SCAN relaxed in our DFT code, in a cell that a learned potential had quenched. A defect's structure is a minimum from a search about one site. It needn't be the lowest there, nor its charge the stable one. The cell has one defect for about 100 O, and a uniform background cancels any charge. Its O are matched to the perfect film's by the least movement, which also names any vacant site, and a distance from the defect is from the nearest of that site and its H. r²SCAN and LAK are meta-GGAs, and HSE06 is a screened hybrid. A shift is a core electron's binding energy, as XPS sees it, less its element's mean in the perfect cell. An initial-state shift has no hole, and is that of the depth of r²SCAN's 1s level, for the metals too. A shift with the hole comes from the cost in total energy of taking an electron from one atom's O 1s, In 3d, Ga 2p or Zn 2p shell and out of the cell, while the valence electrons relax, without spin, and the atoms and the other core electrons are held. That cost less the 1s level's depth is set against its mean over eight O, or two atoms of that metal, drawn at random from the perfect cell, and the difference is added to the initial-state shift. A defect's cell is aligned with the perfect one on the levels of the half of the atoms that lie furthest from the defect. The atoms described are any hydroxyl's O, the nearest metal to any H on metal and, where electrons are trapped, the nearby metal or pair of metals whose spheres gain most s electrons in r²SCAN. Beside an H, those must also match the metals that hold the electrons in our DFT code. If that leaves no O or no metal, the most changed one is added, which is that within 4 Å whose 1s level the defect moves most, up or down. In, Ga and Zn count as bonded to O within 2.65, 2.35 and 2.5 Å, and to H within 2.45, 2.2 and 2.25, and H to O within 1.3.", "film's_making": "The film is modelled by 8 cubic, periodic and stoichiometric cells of 168 atoms, with no surface and no hydrogen of their own. A learned potential cooled each from a melt, at 10 K/ps from 1,900 to 700 K, at no pressure. r²SCAN relaxed the cells to zero pressure, though a cube keeps a shear stress of about 1 GPa, and aged them: it put a vacancy (neutral, and +2) or a proton at each O, or a hydride beside each metal atom, relaxed, undid that and relaxed again, and kept any form that was over 0.04 eV lower with no O–O or metal–metal bond. A wider search can still find lower ones. A sputtered or ALD film isn't made so, and its structure may differ.", "known_errors": "An initial-state shift can have the wrong sign beside a defect: in our first 450 or so defects, r²SCAN's hole added 0.4 to 1.0 eV at a hydroxyl, and took 0.3 to 1.0 eV from a metal with trapped electrons, 0.2 ± 0.1 from a hydride's metal and 0.1 ± 0.2 from an O beside a vacancy. Beside a charged defect that was alone, with no free carriers, the shifts would be roughly 0.2 eV higher for each positive charge and lower for each negative one, which can be 100% of them, and that isn't added. The few drawn atoms leave the zero of the shifts with a hole unsure by about 0.04 eV, or 8% of a shift of 0.5 eV. In five defects' cells, a cutoff of 600 eV or four k-points moved r²SCAN's shifts by at most 0.01 eV, or 2% of their mean size. Between gases, such shifts were within about 5% of those of PySCF with all electrons, though each metal had only two or three gases. No larger cell was tried, and no second code has repeated a film.", "lab_check": "Against hydroxyls' measured O 1s shifts in eight crystalline hydroxides and oxyhydroxides, r²SCAN's were 14% (0.16 eV) off on average, mostly too small, which passes our bar of 25%. LAK's and HSE06's were 12% off. In amorphous InGaZnO₄, ZnGa₂O₄ and ZnAl₂O₄, seven separations of O 1s from a metal's line, less the same in that metal's own oxide, were 92% (0.23 eV) off in r²SCAN, which misses that bar, though the sources themselves scatter by 0.1 to 0.3 eV. The shifts of metal–metal bonds in GaSe and InSe had the right sign and were 33% too small, but are too few for a test. No shift at a vacancy or a hydride was checked.", "series": "XPS shifts: oxygen vacancies in amorphous In–Ga–Zn oxide (In:Ga:Zn = 1:3:2)", "cell": {"name": "cell 1, site 112", "atoms_with_no_defect": "In12 Ga36 Zn24 O96", "side_Å": 12.82, "film's_density_g/cm³": 5.48}, "charge": "+2", "metals_about_the_vacant_site_in_the_perfect_film": "Ga2Zn", "atoms_within_4_Å_of_the_defect_or_described_below,_by_their_numbers_in_this_cell,_xyz_in_Å": "the vacant site: 0.00 0.00 0.00; Ga 28: -0.87 0.05 2.14; Zn 68: 2.01 -1.80 -0.07; O 162: 0.87 -0.24 2.55; O 112: 0.44 -2.90 0.01; O 95: 2.42 -0.74 -1.57; O 88: -1.69 -1.55 1.96; O 73: -0.65 2.87 -0.97; O 146: -0.38 0.90 -3.00; Ga 26: -1.64 1.79 -2.03; O 92: -2.07 -2.04 -1.35; O 158: -1.68 1.63 2.20; Ga 22: -0.53 -3.02 -1.56; Zn 70: -1.77 2.93 0.67; O 74: -2.96 1.75 -0.81; Zn 51: -2.86 -2.16 0.45; Ga 44: -0.46 -0.76 -3.74; Ga 38: 0.80 3.79 -0.40; O 147: 0.31 -2.36 -3.13", "about_this_form": ["The perfect film here is a lower form of the cell, to which the search for this defect led, though the drawn atoms are the first form's."], "atoms": [{"line": "O 1s of atom 162", "is": "the most changed O within 4 Å", "neighbours_(and_how_many_O_each_metal_has)": "Ga at 1.81 Å (3 O), Ga at 1.90 Å (4 O), Zn at 2.09 Å (4 O)", "from_the_defect_Å": 2.7, "in_the_perfect_film": "Ga at 1.85 Å (4 O), Ga at 1.87 Å (4 O), Zn at 2.02 Å (4 O)", "moved_from_there_Å": 0.09, "initial-state_shift_in_r²SCAN_eV": 0.51, "of_which_the_change_from_the_perfect_film_eV": 0.49, "shift_with_the_hole_eV": {"r²SCAN": 0.53, "LAK": 0.55, "HSE06": 0.57}}, {"line": "Ga 2p of atom 28", "is": "the most changed metal within 4 Å", "neighbours": "O at 1.77, 1.80 and 1.81 Å; nearest metal Ga at 2.83 Å", "from_the_defect_Å": 2.32, "in_the_perfect_film": "O at 1.83, 1.84, 1.87 and 1.87 Å; nearest metal Ga at 3.01 Å", "moved_from_there_Å": 0.49, "initial-state_shift_in_r²SCAN_eV": 0.86, "of_which_the_change_from_the_perfect_film_eV": 1.17, "shift_with_the_hole_eV": {"r²SCAN": 0.82, "LAK": 0.82, "HSE06": 0.89}}], "other_atoms_within_4_Å": {"columns": "the atom (and its neighbours), its distance from the defect in Å, its initial-state shift in r²SCAN, and the change in that from the perfect film, in eV", "rows": ["Zn 68 (3 O, was 4 O) 2.70 0.26 0.58", "O 112 (Ga2Zn) 2.93 0.46 0.35", "O 95 (In2Zn) 2.98 -0.46 0.30", "O 88 (Ga2Zn) 3.02 0.23 0.31", "O 73 (Ga2Zn) 3.10 -0.18 0.32", "O 146 (Ga2Zn) 3.16 0.34 0.12", "Ga 26 (4 O) 3.16 0.26 0.65", "O 92 (InGaZn) 3.21 -0.09 0.04", "O 158 (InGaZn) 3.21 0.47 0.47", "Ga 22 (4 O) 3.43 -0.04 0.05", "Zn 70 (5 O) 3.49 0.03 0.00", "O 74 (Ga2Zn) 3.53 0.03 0.40", "Zn 51 (5 O) 3.61 -0.22 -0.05", "Ga 44 (4 O) 3.84 0.15 0.05", "Ga 38 (4 O) 3.89 0.14 0.13", "O 147 (In2Ga2) 3.93 0.80 -0.06"]}, "initial-state_shifts_in_r²SCAN_of_the_cell's_95_O": {"mean_change_from_the_perfect_film_of_the_10_within_4_Å_eV": 0.27, "greatest_eV": {"here": 0.99, "at_the_same_sites_in_the_perfect_film": 0.96}, "number_over_+0.8_eV": {"here": 2, "at_the_same_sites_in_the_perfect_film": 2}}, "rough_addition_to_the_shifts_beside_the_defect_if_it_were_alone,_with_no_background_or_free_carriers,_as_a_point_charge_in_the_film's_calculated_static_permittivity_eV": 0.46, "mean_seconds_for_one_hole_on_16_vCPUs,_with_the_last_two_starting_from_r²SCAN's_orbitals": {"the start in PBEsol": 294, "r²SCAN": 548, "LAK": 494, "HSE06": 2830}, "run_times": ["r²SCAN ground state, with core levels and field gradients, in VASP, 2 runs (167 to 168 atoms): 745 to 902 s each on 16 vCPUs (AMD EPYC).", "single points with a core hole in r²SCAN, then LAK, then HSE06, in VASP, 2 runs (167 atoms): 3,368 to 4,968 s each on 16 vCPUs (Intel Xeon).", "LAK ground state, with core levels and field gradients, in VASP (167 atoms): 726 s on 16 vCPUs (AMD EPYC).", "HSE06 ground state, with core levels and field gradients, in VASP (167 atoms): 2,659 s on 16 vCPUs (AMD EPYC)."]}